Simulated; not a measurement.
{"formula": "YbO", "space_group": "Fm-3m", "property": "optical response and colour of a metal", "method": {"name": "r²SCAN", "program": "dft", "known_error": "In our tests on 21 metals, its reflectance near 633 nm missed the measured one by 4 percentage points in the median, but by 19 to 28 in copper, TiN and AuAl₂, and in an earlier test by 38 in VN."}, "notes": ["The spectrum is that of independent particles, without local fields or spin–orbit coupling. The free electrons' damping isn't calculated, but taken as 0.1 eV. The transitions between bands are smeared by 0.1 eV, and their lifetimes, which would smooth peaks and dips, are left out.", "A reflectance is a flat surface's at normal incidence, and the colour is that of its mirror reflection in daylight. They and ε are means over polarisations. The film is free-standing and has that mean ε, and the sunlight is AM1.5G. The sphere is far smaller than the wavelength, and a value for a range is a mean over photon energy.", "Correlation, which makes the electrons of a narrow f band heavier, is left out, so the real plasma energies are probably lower. r²SCAN misplaces the f levels of Yb, so the transitions from or to them are unreliable.", "The lowest plasmon is taken as the first energy at which ε₁ rises through zero with an ε₂ under 2, or under 5 if that zero is sharp. The strongest peak of energy loss can lie far higher. Over 8 eV ε₁ often grazes zero, so the plasmon can be many eV wide, and another zero could have counted. Its energy hasn't been tested against measurement.", "The remaining notes are on the crystal's structure and ground state.", "r²SCAN binds trivalent Yb too weakly, by about 0.6 eV for each Yb atom beyond its usual error, and divalent YbCl₂ by 0.4, in our tests against measurement."], "caution": "Some of these results are doubtful; see the notes after them.", "structure": {"cell": {"a": 4.771}, "sites": [["Yb", "4a", 0, 0, 0], ["O", "4b", 0.5, 0.5, 0.5]], "relaxed_in": "r²SCAN", "starting_structure": "a measured one from the Crystallography Open Database"}, "values": {"unscreened_plasma_energy_of_free_electrons_eV": 1.13, "lowest_plasmon_eV": 14.35, "interband_onset_eV": null, "reflectance_percent": {"450 nm": 26, "550 nm": 30, "633 nm": 35, "650 nm": 36}, "permittivity_at_633_nm": {"ε1": 0.09, "ε2": 6.5}, "interband_ε2": {"0.5 eV": 21, "0.75 eV": 23, "1 eV": 21, "1.25 eV": 14, "1.5 eV": 9.9, "2 eV": 6.3, "3 eV": 3.5, "5 eV": 0.8}, "colour_CIELAB": {"L*": 62, "a*": 3, "b*": 7, "C*": 8}, "sunlight_absorbed_by_an_opaque_piece_percent": 61, "daylight_through_a_10_nm_film_percent": 58, "absorption_of_a_small_sphere_in_water_um2_per_um3": {"400 to 700 nm": 30, "700 to 1350 nm": 12}, "mean_interband_ε2_from_800_to_2500_nm": 18}, "measured": ["The measured band gap is 0.25 eV, at an unstated temperature, by optical absorption, on an epitaxial film, taken here to be of the form with space group Fm-3m (Yamamoto et al., Applied Physics Letters, 2019).", "A measured gap includes the effects of vibrations and of spin–orbit coupling, which usually narrow it, and an optical one is lower again by the exciton's binding. Where the gap is indirect, a value that isn't said to be direct or indirect may be the lowest direct gap."], "ground_state": {"method": "r²SCAN", "program": "dft", "energy_above_hull_meV_per_atom": 0, "magnetic_order": "none"}, "notes_on_the_results": {"notes": ["A gap has been measured in this crystal, though the bands that are used here have none. So it may really be no metal, and the results hold only for the calculated state.", "The mean ε₁ first rises through zero at 1.92 eV, but with an ε₂ of 6.8 that is too damped to count as a plasmon. The lowest zero that is sharp, or has little loss, is the plasmon at 14.35 eV.", "Up to 8 eV, the mean ε₂ of the transitions between bands has a local peak of 28 at 0.8 eV. It is already over 1 at 0.3 eV, the lowest energy that is looked at, so no onset is given. A clear window, in which it stays under 1 just above the plasmon, is looked for only where the plasmon lies under 5 eV.", "Between 0.5 and 5 eV, a small sphere of it in water absorbs with its most prominent peak at 3.68 eV, where its cross-section for each volume is 39 μm² per μm³ and ε is 1.0 + 2.8i. The sphere's plasmon needs ε₁ near −3.5 and a small ε₂.", "The remaining notes are on the crystal's structure and ground state.", "Its volume ends 5% smaller than in the measured structure from which it began, which is beyond the usual error.", "r²SCAN puts ytterbium's filled 4f states too high, which often closes a gap. In that functional the crystal's electrons nearly fill whole bands, so the real one may well be a semiconductor.", "Spin–orbit coupling takes the ground state's density of states at the Fermi level from 0.51 to 0.26 per eV per atom. So large a change may come from a sharp peak, and is then unreliable."]}, "run_times": {"this_property": ["r²SCAN single point with independent-particle optics (2 atoms, 13×13×13 k-mesh, 15 empty bands): 13 s on 4 vCPUs (AMD EPYC)."]}}